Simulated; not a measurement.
{"formula": "RbBe2(BO3)F2", "space_group": "R32", "property": "lattice thermal conductivity", "of": {"temperature_K": 600}, "method": {"name": "the phonons' Boltzmann equation with three-phonon, four-phonon and isotope scattering, and wave-like tunnelling between branches, on forces from r²SCAN", "program": "The DFT code, phono3py 4.13 and FourPhonon 1.3, with our own scripts for the force constants", "known_error": "In our tests near 300 K, some in PBEsol, crystals that were too anharmonic for this method or had imaginary modes came out at 0.3 to 4 times the measured value."}, "notes": ["Wavevectors q are in the reciprocal axes of the conventional cell.", "The remaining notes are on the crystal's structure and ground state.", "The gap in r²SCAN is typically 20 to 30% too narrow, by our tests."], "caution": "Some of these results are doubtful; see the notes after them.", "values": {"conductivity_W_per_m_K": null}, "structure": {"cell": {"a": 4.442, "c": 19.744}, "sites": [["Rb", "3a", 0, 0, 0], ["Be", "6c", 0, 0, 0.1952], ["B", "3b", 0, 0, 0.5], ["O", "9e", 0.3087, 0, 0.5], ["F", "6c", 0, 0, 0.2725]], "relaxed_in": "r²SCAN", "starting_structure": "a measured one from the Crystallography Open Database"}, "ground_state": {"method": "r²SCAN", "program": "dft", "energy_above_hull_meV_per_atom": 0, "magnetic_order": "none"}, "notes_on_the_results": {"notes": ["The conductivity isn't settled, since at 600 K the calculated widths of its phonons are on average 8.6% of their frequencies, and we trust this perturbation theory only up to 8%. Without four-phonon scattering, whose calculated rates are unsure once they are so high, the mean width would be 5.2%. The fitted force constants give no imaginary phonon.", "The solution itself came to 2.09 W/(m K), as a mean over directions. That and the figures below may be far off, and count as no values. In our tests, crystals that were too anharmonic mostly came out at 0.4 to 0.9 times their measured conductivities, but CuI at 4 times. The force constants were fitted to the forces in 158 randomly displaced supercells, with Born charges found by perturbation theory with r²SCAN.", "By direction, the solution came to 2.75 W/(m K) in the plane of a and b, and 0.78 along c.", "The heat capacity is 2.80 MJ/(m³ K). In displacements as large as classical thermal motion's, the cubic forces are 20% of the harmonic ones. The strongest bonds set that figure, which says little of a loosely held atom. Over all the modes, most of which carry little heat, the phonons' widths are on average 8.6% of their frequencies, and would be 5.2% without four-phonon scattering. Four-phonon collisions make 32% of the scattering of those that carry the heat.", "Half of the heat is carried by phonons below 359 cm⁻¹, and nine tenths below 614, in a spectrum that reaches 1411 and whose widest gap runs from 1066 to 1303. Half is carried by free paths of over 1.8 nm, in modes that hold 6.9% of the heat capacity. Half is carried by phonons that are faster than 3.7 km/s, and half by those that live longer than 0.47 ps. These medians follow whichever modes still carry the heat, so more scattering can raise them. Those figures are of the mean over directions. In the worst one, half of the heat is carried by modes that hold 0.47% of the heat capacity, and the carriers' velocities have a median component that way of 1.6 km/s, and their lifetimes a median of 1.4 ps. In the best, those are 4.0%, 3.0 km/s and 0.46 ps.", "By frequency, in steps of 100 cm⁻¹ from zero, the shares of the heat are 22, 13, 7, 12, 11, 23, 6 and 1%, with 5% above 800. By branch, counted from the lowest at each wavevector, the first 6 carry 7, 7, 7, 2, 2 and 3%, and the other 21 together 72%.", "These are the 8 modes with the largest shares of the heat on this mesh of 1,089 wavevectors, each with its number of equivalent wavevectors, its frequency, speed and lifetime, and their joint share: branch 3 at q = (0, 0, 1/3), ×2, 19 cm⁻¹, 3.4 km/s, 22 ps, 1.6%; branch 1 at q = (1/11, 0, 0), ×6, 21 cm⁻¹, 2.6 km/s, 6.3 ps, 1.1%; branch 2 at q = (1/11, 0, 0), ×6, 35 cm⁻¹, 3.0 km/s, 4.3 ps, 1.0%; branch 2 at q = (1/11, 0, 1/3), ×6, 34 cm⁻¹, 2.7 km/s, 5.0 ps, 0.8%; branch 1 at q = (0, 0, 1/3), ×2, 14 cm⁻¹, 2.5 km/s, 18 ps, 0.7%; branch 2 at q = (0, 0, 1/3), ×2, 16 cm⁻¹, 2.9 km/s, 11 ps, 0.6%; branch 8 at q = (1/11, 1/11, 1), ×12, 168 cm⁻¹, 8.2 km/s, 0.26 ps, 0.5%; branch 8 at q = (1/11, 1/11, 4/3), ×12, 168 cm⁻¹, 8.1 km/s, 0.27 ps, 0.5%. The modes nearest Γ also stand for the longer waves that the mesh misses, so their shares, and those of the lowest frequencies, depend on the mesh. The four-phonon rates are sampled at random, so the lifetime and share of a mode that is scattered mostly that way can be far off.", "It would be 44% higher without four-phonon scattering, 1% higher with one isotope of each element, and 1% lower by relaxation times, which treat every collision as resisting the flow. Tunnelling between modes gives 25% of it, or 0.53 W/(m K), which is left out of the shares of the heat above. Our own correction for the longest sound waves, which phono3py's mesh samples poorly, gives 2% of the conductivity. In grains of 100 nm, whose walls scatter every phonon, it is 2.04 W/(m K), or 98% as much. Of the heat in those grains, tunnelling aside, half is carried below 359 cm⁻¹ and nine tenths below 614, and the lowest three branches carry 19%. With the bulk crystal's tunnelling, the conductivity within such a grain is 2.70 W/(m K) along a, 2.70 along b and 0.71 along c. Tunnelling isn't calculated again for the mean values without four-phonon scattering, with one isotope of each element and in grains, but is held at 0.53 W/(m K).", "By the fitted force constants, the lowest optical mode at Γ is 76 cm⁻¹, moving the atoms mostly perpendicular to c, with 44% of its kinetic energy on O and 36% on Rb; and the lowest mode of the waves that double the cell, at q = (0, 1/2, 1), is 37 cm⁻¹, moving the atoms mostly along c, with 71% of its kinetic energy on Rb and 18% on F. Under 40 cm⁻¹ the fit can be off by tens of cm⁻¹, and can hide a weak instability.", "At 600 K its phonons are strongly damped. Heat then also shifts their frequencies, which is left out, and can change the value by a third or more.", "A separate calculation of its harmonic spectrum, by frozen waves, found no imaginary mode at its own wavevectors."]}, "run_times": {"this_property": ["Drawing of randomly displaced supercells: 2 s on 4 vCPUs (Intel Xeon).", "r²SCAN single point, 160 runs: from 7 s (27 atoms, 6 k-points) to 21 s (45 atoms, 9 k-points) on 4 vCPUs (AMD EPYC), summing to 33 min.", "r²SCAN single point, 2 runs (45 atoms, 12 k-points): 8 s each on 16 vCPUs (AMD EPYC).", "r²SCAN DFPT permittivity and Born charges with their ground state (9 atoms, 108 k-points, further k-points of its own for the field's response): 12 s on 4 vCPUs (AMD EPYC).", "phono3py and FourPhonon, phonon Boltzmann transport with three-phonon scattering and randomly sampled four-phonon processes, after a fit of force constants to given forces (9 atoms, 1,089 three-phonon q-points): 4.2 min on 16 vCPUs (AMD EPYC).", "Together these used 3.4 vCPU-hours."]}}